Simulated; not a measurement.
{"formula": "Sr2Zn3Al4Si", "space_group": "P-4m2", "property": "orbital make-up of the electronic states", "method": {"name": "r²SCAN, with Löwdin's projections of the states", "program": "our DFT code", "known_error": "In our tests on 61 crystals, our DFT code and VASP agreed within 0.05 eV on a centre and 1 point on a share nine times in ten, but another choice of orbitals often changes a share by 10 to 60% of itself, and typically moves a centre by 0.1 eV, or by 0.3 for an early metal's d and 0.7 for a metal's p."}, "notes": ["Our DFT code projects the states on free atoms' orbitals, made orthogonal by Löwdin's method, and our own script averages over energy, so counts and shares are approximate.", "A shell's centre is the mean energy of the middle 80% of its filled states, over all its element's atoms, and its marks are the means around their 10% and 90% points. Its count includes its share of the bonds, so a formally empty shell has one too.", "In our tests against measurement (in arXiv:1505.05245 and arXiv:2007.11150), r²SCAN put the d states of Zn and Cd 1.6 to 3.2 eV too high.", "Energies are from the Fermi level, and states are counted down to −17 eV. A shell may have gaps between its marks, so its centre is a mean and needn't be a level. Weight in a distant band can pull a mark far out, and the centre too.", "Densities of states are of both spins, and are converged to about 5%, except beside narrow peaks and in dips. Those at the Fermi level are averaged over about 0.1 eV, so beside a steep edge they take in its tail.", "The rest of the states lies in shells that aren't named, such as most elements' outer s, or in no orbital, as between the atoms. Most metals' empty p shells aren't projected on, so their neighbours' counts and shares take in part of that weight.", "The empty d shell of Sr is projected on for the shares, and not for the counts.", "The d shell of Sr is wide enough to take in part of the neighbours' states, so its weight at the Fermi level can be too high."], "values": {"filled_shells": {"Zn 3d": {"electrons_per_atom": 9.9, "centre_eV": -7.56, "lower_mark_eV": -7.8, "upper_mark_eV": -7.4}, "Al 3p": {"electrons_per_atom": 2.8, "centre_eV": -2.76, "lower_mark_eV": -7.1, "upper_mark_eV": -0.6}, "Si 3p": {"electrons_per_atom": 3.2, "centre_eV": -3.5, "lower_mark_eV": -6.9, "upper_mark_eV": -1.0}}, "states_at_the_fermi_level_per_eV_per_atom": 0.28, "mean_states_per_eV_per_atom_in_ranges_from_the_fermi_level": {"−1.5 to 0 eV": 0.43, "−0.3 to 0 eV": 0.36, "0 to 0.3 eV": 0.26, "0 to 1.5 eV": 0.24}, "shares_at_the_fermi_level_percent": {"Al 3p": 46, "Sr 4d": 24, "Si 3p": 6, "Zn 3d": 1, "the rest": 22}, "states_at_the_fermi_level_per_eV_per_atom_of_its_element": {"Sr 4d": 0.33, "Zn 3d": 0.01, "Al 3p": 0.32, "Si 3p": 0.18}}, "structure": {"cell": {"a": 4.309, "c": 11.008}, "sites": [["Sr", "2g", 0, 0.5, 0.2453], ["Zn", "1a", 0, 0, 0], ["Zn", "2g", 0, 0.5, 0.6369], ["Al", "1c", 0.5, 0.5, 0.5], ["Al", "1d", 0, 0, 0.5], ["Al", "2g", 0, 0.5, 0.87], ["Si", "1b", 0.5, 0.5, 0]], "relaxed_in": "r²SCAN", "starting_structure": "a calculated one from the Alexandria database"}, "ground_state": {"method": "r²SCAN", "program": "our DFT code", "energy_above_hull_meV_per_atom": 45, "magnetic_order": "none"}, "notes_on_the_results": {"notes": ["Within 1.5 eV of the Fermi level the density of states, per eV and atom and averaged over about 0.1 eV, is highest (0.55) at −1.40 eV. Within 1.5 eV of the Fermi level it is lowest (0.16) at +0.85 eV."]}, "run_times": {"this_property": ["Our DFT code, r²SCAN single point with density of states, 2 runs (10 atoms, 256 k-points, 1,350-point k-mesh for the density of states): 18 to 20 s each on 16 vCPUs (AMD EPYC).", "Of these, the runs added for the analysis of the shells (methods run: r²SCAN) used 4.8 vCPU-minutes.", "Of these, the runs added for the analysis of the Fermi level (methods run: r²SCAN) used 5.3 vCPU-minutes.", "A calculation may also rest on runs that weren't added for it."]}}